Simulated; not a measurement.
{"formula": "Ti2Ta", "space_group": "P6/mmm", "property": "optical response and colour of a metal", "method": {"name": "r²SCAN", "program": "dft", "known_error": "In our tests on 21 metals, its reflectance near 633 nm missed the measured one by 4 percentage points in the median, but by 19 to 28 in copper, TiN and AuAl₂, and in an earlier test by 38 in VN."}, "notes": ["The spectrum is that of independent particles, without local fields or spin–orbit coupling. The free electrons' damping isn't calculated, but taken as 0.1 eV. The transitions between bands are smeared by 0.1 eV, and their lifetimes, which would smooth peaks and dips, are left out.", "A reflectance is a flat surface's at normal incidence, and the colour is that of its mirror reflection in daylight. They and ε are means over polarisations. The film is free-standing and has that mean ε, and the sunlight is AM1.5G. The sphere is far smaller than the wavelength, and a value for a range is a mean over photon energy.", "These are the figures of the magnetic order that is given, and can change much with that order. The plasma energy and colour can be far off if the moments are false.", "The lowest plasmon is taken as the first energy at which ε₁ rises through zero with an ε₂ under 2, or under 5 if that zero is sharp. The strongest peak of energy loss can lie far higher. Over 8 eV ε₁ often grazes zero, so the plasmon can be many eV wide, and another zero could have counted. Its energy hasn't been tested against measurement.", "The remaining notes are on the crystal's structure and ground state.", "r²SCAN can give a metal moments that are too large, or that the real one lacks, and can choose the wrong order."], "structure": {"cell": {"a": 4.731, "c": 2.734}, "sites": [["Ti", "2c", "1/3", "2/3", 0], ["Ta", "1b", 0, 0, 0.5]], "relaxed_in": "r²SCAN", "starting_structure": "a calculated one from the Alexandria database"}, "values": {"unscreened_plasma_energy_of_free_electrons_eV": 3.56, "least_unscreened_plasma_energy_over_polarisations_eV": 3.22, "polarisation_of_plasmon_and_onset": "along c", "lowest_plasmon_eV": 9.42, "interband_onset_eV": null, "reflectance_percent": {"450 nm": 55, "550 nm": 59, "633 nm": 61, "650 nm": 60}, "permittivity_at_633_nm": {"ε1": 2.2, "ε2": 34}, "interband_ε2": {"0.5 eV": 71, "0.75 eV": 44, "1 eV": 40, "1.25 eV": 27, "1.5 eV": 23, "2 eV": 32, "3 eV": 16, "5 eV": 9.7}, "colour_CIELAB": {"L*": 81, "a*": 1, "b*": 4, "C*": 4}, "sunlight_absorbed_by_an_opaque_piece_percent": 41, "daylight_through_a_10_nm_film_percent": 18, "width_of_hyperbolic_range_eV": 0.0, "absorption_of_a_small_sphere_in_water_um2_per_um3": {"400 to 700 nm": 13, "700 to 1350 nm": 4.7}, "mean_interband_ε2_from_800_to_2500_nm": 36}, "ground_state": {"method": "r²SCAN", "program": "dft", "energy_above_hull_meV_per_atom": 51, "magnetic_order": "antiferromagnetic"}, "notes_on_the_results": {"notes": ["The free electrons' plasma energy is 3.56 eV (3.2 across c and 4.2 along c). The plasmon is given for light polarised along c, where the crystal conducts best. That polarisation's ε₁ first rises through zero at 1.08 eV, but with an ε₂ of 28 that is too damped to count as a plasmon. The lowest zero that is sharp, or has little loss, is the plasmon at 9.42 eV.", "Up to 8 eV, the mean ε₂ of the transitions between bands has a local peak of 34 at 2.0 eV. For light polarised along c, the ε₂ of the transitions between bands is already over 1 at 0.3 eV, the lowest energy that is looked at, so no onset is given. A clear window, in which it stays under 1 just above the plasmon, is looked for only where the plasmon lies under 5 eV.", "At 633 nm, depending on the polarisation, it reflects 60% across c and 63% along c, a contrast of 3 points.", "The absorption of a small sphere of it in water has no strong, clear peak between 0.5 and 5 eV, but rises to 54 μm² per μm³ by 5 eV. The sphere's plasmon needs ε₁ near −3.5 and a small ε₂.", "From 2.20 eV to 2.75 eV, ε₁ is negative for one polarisation and positive for another, and that is the widest of several such stretches. But to count as hyperbolic it has to be larger in size than ε₂ in both, and no such range is 0.05 eV wide. Within that stretch it comes nearest at 2.44 eV, where ε is −3.6 + 19i across c and 4.3 + 22i along c."]}, "run_times": {"this_property": ["r²SCAN single point with independent-particle optics (3 atoms, 4,704 k-points, 52 bands, k·p interpolation between the k-points, spin-polarised): 1.7 min on 4 vCPUs (Intel Xeon)."]}}